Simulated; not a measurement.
{"formula": "ScCo2", "space_group": "Fd-3m", "property": "relaxed structure and ground state", "method": {"name": "PBEsol", "program": "VASP 6.6.1", "in_general": "The crystal is relaxed with density functional theory in VASP, a plane-wave PAW code, using PBEsol, a GGA functional, with spin. DFT starts from a learned potential's guess (PET-MAD or PET-OMat) where that lies near the starting structure, and from the starting structure too where the guess goes far. A few collinear magnetic orders are tried wherever a moment survives, and the relaxation keeps the starting symmetry unless such an order lowers it. All this is at 0 K, for perfectly ordered crystals, without zero-point energy, spin–orbit coupling, a Hubbard U or long-range dispersion forces. VASP gives the energies, forces and stresses, and our own optimiser moves the atoms and the cell, with the stress corrected for the finite cutoff."}, "caution": "Some of these results are doubtful; see the notes after them.", "values": {"volume_Å3_per_atom": 12.79, "density_g_per_cm3": 7.05, "formation_energy_eV_per_atom": -0.373, "band_gap_eV": 0.0, "magnetic_order": "none"}, "structure": {"origin_choice": 2, "cell": {"a": 6.745}, "sites": [["Sc", "8a", 0.125, 0.125, 0.125], ["Co", "16d", 0.5, 0.5, 0.5]], "relaxed_in": "PBEsol", "starting_structure": "a measured one from the Crystallography Open Database", "before_relaxation": {"space_group": "Fd-3m", "origin_choice": 2, "cell": {"a": 6.89}, "sites": [["Sc", "8a", 0.125, 0.125, 0.125], ["Co", "16d", 0.5, 0.5, 0.5]]}}, "measured": ["Measured at an unlisted temperature: a = 6.890 Å (Voprosy Teorii i Primeneniya Redkozem Metal., Akad. Nauk SSSR 1983, 153, 1964; COD 1524430). The relaxed volume is 6.2% smaller."], "notes_on_the_results": {"notes": ["Relaxed ScCo₂: space group Fd-3m, 6 atoms in the primitive cell, 12.79 Å³ per atom, 7.05 g/cm³", "Neighbours: Sc has 12 Co at 2.80 Å and 4 Sc at 2.92 Å. Co has 6 Co at 2.38 Å and 6 Sc at 2.80 Å [icosahedron].", "Formation energy: −0.373 eV per atom, from hcp Sc (space group P6_3/mmc) and ferromagnetic hcp Co (space group P6_3/mmc).", "Magnetism: undecided, since the lowest states are too close to rank with confidence. One has a net moment of 1.4 μB per formula unit, and the results here are for another, which has no moments.", "This is the lowest state found from seven collinear starts. On the structure relaxed from parallel spins, rougher runs with fewer k-points give the states these energies in meV per Co, by the share of Co–Co pairs that are opposed: parallel (0.9 μB on Co), 0; half at 4.15 Å (0.3 μB on only 3/4 of the Co), +0.3; no moments, +0.4; parallel (0.6 μB on Co), +3.0. With each relaxed and with the full k-points, this state lies 2.2 meV per Co below parallel spins.", "Band gap (PBEsol): none, so it is a metal. The density of states at the Fermi level, averaged over about 0.1 eV, is 0.99 per eV per atom."]}, "run_times": {"this_calculation": ["VASP, PBEsol single point, 13 runs: from 24 s (6 atoms, 7×7×7 k-mesh, light settings) to 11 min (12 atoms, 216 k-points, spin-polarised, light settings) on 16 vCPUs, summing to 28 min.", "The learned potential PET-OMat, finite-difference Hessian to precondition DFT's relaxation, 4 runs: from 7 s (6 atoms) to 8 s (12 atoms) on 4 vCPUs (AMD EPYC), summing to 31 s.", "VASP, PBEsol relaxation, 4 runs: from 70 s (6 atoms, 7×7×7 k-mesh, 3 steps) to 36 min (12 atoms, 196 k-points, spin-polarised, 7 steps) on 16 vCPUs, summing to 53 min.", "VASP, PBEsol single point with band energies (6 atoms, 8×8×8 k-mesh, bands at 68 k-points): 77 s on 16 vCPUs (AMD EPYC).", "Together these used 22 vCPU-hours."]}}